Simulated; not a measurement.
{"formula": "MgIn5", "space_group": "Cmmm", "property": "Bader charges", "method": {"name": "r²SCAN, with Bader's analysis of the density", "program": "our DFT code", "known_error": "In our tests on over 100 crystals, our DFT code's and VASP's mean charges of an element differed by 0.01 e in the median, and by about 0.3 e at most, in perchlorates, where our DFT code's match a calculation with all the electrons."}, "notes": ["Sites are numbered by element in the order of the structure's list, and are given only where an element's atoms differ by 0.05 e or more.", "A Bader charge is not an oxidation state: in a salt it's usually smaller, and in an alloy it also counts how the atoms share the space.", "Our own script averages the atoms' charges, and gives any maximum of the density on a bond between two like atoms of a non-metal or metalloid to those atoms.", "Electrons between the atoms, as in an electride, count as an atom's unless the density has a maximum there."], "values": {"mean_charges_e": {"Mg": 1.4, "In": -0.28}, "charges_of_unlike_sites_e": {"In1": -0.48, "In2": -0.25, "In3": -0.21}, "mean_basin_volumes_Å3": {"Mg": 8.9, "In": 28.2}}, "structure": {"cell": {"a": 4.531, "b": 14.053, "c": 4.705}, "sites": [["Mg", "2a", 0, 0, 0], ["In", "2c", 0.5, 0, 0.5], ["In", "4i", 0, 0.3362, 0], ["In", "4j", 0, 0.1638, 0.5]], "relaxed_in": "r²SCAN", "starting_structure": "a calculated one from the Alexandria database"}, "ground_state": {"method": "r²SCAN", "program": "our DFT code", "energy_above_hull_meV_per_atom": 26, "magnetic_order": "none"}, "run_times": {"this_property": ["Our DFT code, r²SCAN single point with Bader charges (6 atoms, 560 k-points): 19 s on 4 vCPUs (AMD EPYC)."]}}